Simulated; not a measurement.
{"formula": "HfPd5Au6", "space_group": "Immm", "property": "optical response and colour of a metal", "method": {"name": "r²SCAN", "program": "dft", "known_error": "In our tests on 21 metals, its reflectance near 633 nm missed the measured one by 4 percentage points in the median, but by 19 to 28 in copper, TiN and AuAl₂, and in an earlier test by 38 in VN."}, "notes": ["The spectrum is that of independent particles, without local fields or spin–orbit coupling. The free electrons' damping isn't calculated, but taken as 0.1 eV. The transitions between bands are smeared by 0.1 eV, and their lifetimes, which would smooth peaks and dips, are left out.", "A reflectance is a flat surface's at normal incidence, and the colour is that of its mirror reflection in daylight. They and ε are means over polarisations. The film is free-standing and has that mean ε, and the sunlight is AM1.5G. The sphere is far smaller than the wavelength, and a value for a range is a mean over photon energy.", "r²SCAN puts the filled d bands of Au too high, so any transitions from them begin too low, in a true metal by some tenths of an eV.", "The lowest plasmon is taken as the first energy at which ε₁ rises through zero with an ε₂ under 2, or under 5 if that zero is sharp."], "structure": {"cell": {"a": 4.042, "b": 8.015, "c": 12.223}, "sites": [["Hf", "2a", 0, 0, 0], ["Pd", "2d", 0.5, 0, 0.5], ["Pd", "4i", 0, 0, 0.3317], ["Pd", "4j", 0.5, 0, 0.1576], ["Au", "4h", 0, 0.242, 0.5], ["Au", "8l", 0, 0.2522, 0.1674]], "relaxed_in": "r²SCAN", "starting_structure": "a calculated one from the Alexandria database"}, "values": {"unscreened_plasma_energy_of_free_electrons_eV": 4.39, "least_unscreened_plasma_energy_over_polarisations_eV": 4.3, "polarisation_of_plasmon_and_onset": "none, as they are those of the mean ε", "lowest_plasmon_eV": null, "interband_onset_eV": null, "reflectance_percent": {"450 nm": 55, "550 nm": 55, "633 nm": 60, "650 nm": 60}, "permittivity_at_633_nm": {"ε1": -5.5, "ε2": 21}, "interband_ε2": {"0.5 eV": 86, "0.75 eV": 42, "1 eV": 33, "1.25 eV": 28, "1.5 eV": 27, "2 eV": 20, "3 eV": 13, "5 eV": 6.2}, "plasmonic_quality_−ε1/ε2_at_633_nm": 0.26, "colour_CIELAB": {"L*": 79, "a*": 4, "b*": 1, "C*": 4}, "sunlight_absorbed_by_an_opaque_piece_percent": 38, "daylight_through_a_10_nm_film_percent": 24, "width_of_hyperbolic_range_eV": 0.0, "absorption_of_a_small_sphere_in_water_um2_per_um3": {"400 to 700 nm": 16, "700 to 1350 nm": 5.0}, "mean_interband_ε2_from_800_to_2500_nm": 38}, "ground_state": {"method": "r²SCAN", "program": "dft", "energy_above_hull_meV_per_atom": 57, "magnetic_order": "none"}, "notes_on_the_results": {"notes": ["The free electrons' plasma energy is 4.39 eV (4.6 along a, 4.3 along b and 4.3 along c). The mean ε₁ first rises through zero at 7.07 eV, but with an ε₂ of 3.8 that is too damped to count as a plasmon. With such a loss a zero counts only if its width is under a fifth of its energy, and this one's width is more than that energy. The mean ε has no plasmon up to 24 eV.", "The mean ε₂ of the transitions between bands is already over 1 at 0.3 eV, the lowest energy that is looked at, so no onset is given.", "At 633 nm, depending on the polarisation, it reflects 65% along a, 57% along b and 57% along c, a contrast of 8 points.", "The absorption of a small sphere of it in water has no strong, clear peak between 0.5 and 5 eV, but rises to 77 μm² per μm³ by 5 eV. The sphere's plasmon needs ε₁ near −3.5 and a small ε₂.", "From 6.28 eV to 7.45 eV, ε₁ is negative for one polarisation and positive for another, and that is the widest of several such stretches. But to count as hyperbolic it has to be larger in size than ε₂ in both, and no such range is 0.05 eV wide. Within that stretch it comes nearest at 7.04 eV, where ε is −0.32 + 3.8i along a, 0.35 + 4.0i along b and −0.09 + 3.8i along c."]}, "run_times": {"this_property": ["r²SCAN single point with independent-particle optics (12 atoms, 324 k-points, 162-point k-mesh for the optics, 207 bands, k·p interpolation between the k-points): 4.5 min on 4 vCPUs (Intel Xeon)."]}}